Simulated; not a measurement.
{"material": "Rh on InP(001)", "family": "semiconductors under one contact", "design": {"semiconductor": "InP", "face": "(001)", "contact": "Rh"}, "name": "Rh on InP(001)", "semiconductor": "InP", "semiconductor_face": "(001)", "contact": "Rh", "contact_structure": "fcc", "contact_space_group": "Fm-3m", "spin": "none, so any magnetic order is left out", "terminating_element": null, "segregated_element": null, "method": "Periodic cells of alternating semiconductor and contact, each with two interfaces and its own orientation of the contact, which takes the strain. The learned potential PET-MAD chose each cell's endings and arrangement. Our DFT code then relaxed all but the semiconductor's middle in r²SCAN (PAW, 480 eV). A barrier joins r²SCAN's Fermi level to the bulk's HSE06 band edges through the electrostatic potential in that middle, with spin–orbit coupling in the valence edge. It and the interface energy are means of the cell's two interfaces. The interface energy is against the bulk semiconductor and the strained contact, whose strain energy is the learned potential's, at the chemical potentials given, and against the pure element for any added atoms. A relaxation has settled once its forces are under 0.12 eV/Å and the next step promises under 0.03 eV, or once they are under 0.35 eV/Å and two steps have gained under 0.03 eV.", "check_against_measurements": {"summary": "The calculated electron barriers were compared with 84 published values, for cleanly laid metals and a few silicides on 16 semiconductors, and their difference between two semiconductors under one contact was 0.42 eV off (root mean square), or 0.38 eV without two partly finished cases. Diamond, SiC, GaN and ZnO were then set aside, as their barriers had been 0.6 to 1.2 eV off in separate checks of changing the contact, and on the other eleven it was 0.30 eV off, against 0.58 eV for predicting none, with barriers that were 0.16 eV too low on average, and nearly 0.4 eV on ZnS, ZnTe and CdTe. The difference between two contacts on one III–V crystal was worse than predicting none, and so was that between two nitrides or other such compounds on Si or Ge. On Ge, counting a later comparison, six of the seven contacts that were calculated under 0.35 eV measure 0.49 to 0.60. The ordered alloys, InAs, GaSb, AlSb, AlP, BP, BAs, BeTe, CdSe, the polar faces of CdS, compound contacts on any of these but Si and Ge, hole barriers, interface energies and the effect of changing the face are unchecked.", "properties": {"electron barrier": {"bar": "missed, with an error in a change of 0.42 eV, against a bar of 0.40 and 1.50 for predicting no change, once two partly finished cases are counted", "least_change_taken_as_resolved": "0.45 eV"}}, "failed": {"a barrier's change between two contacts on one III–V crystal": "an error in a change of 0.22 eV, against a bar of 0.40 and 0.17 for predicting no change", "a barrier's change between two nitrides or other such compounds on Si or Ge": "an error in a change of 0.36 eV, against a bar of 0.40 and 0.26 for predicting no change"}}, "notes": ["every interface is clean and at 0 K; the search lets the outer 3 to 4 Å of each crystal mix, which for a reactive metal can take up most or all of the contact, as that may be only 11 Å thick", "the search is short and can miss the lowest arrangement, and the barriers have no image lowering or band bending", "VASP supplied the band edges' small steps from the k-mesh to the true extrema, and the spin–orbit shift", "the k-mesh is shifted to leave out the zone's centre, so states at a band's very edge aren't sampled; a negative barrier means that the Fermi level lies in the band, and its size is rough"], "caution": "Some of these results are doubtful; see the notes after them.", "electron_barrier_eV": 0.49, "hole_barrier_eV": 0.84, "hse06_band_gap_eV": 1.34, "interface_energy_J_per_m2": -0.85, "values_are": "means over the cells", "cells_without_a_result": 0, "barrier_standard_error_eV": 0.1, "barrier_standard_error_is": "from the 0.14 eV by which such a contact's cells usually scatter", "chemical_potentials_against_the_elements_eV": {"In": -0.38, "P": -0.38, "Rh": 0.0}, "cells": [{"contact_face": "(100)", "contact_strains_percent": [-1.7, -1.7], "area_angstrom2": 69.7, "formula": "In32P39Rh70", "electron_barrier_eV": 0.41, "hole_barrier_eV": 0.93, "interface_energy_J_per_m2": -0.84, "rough_electron_barriers_at_the_semiconductors_upper_and_lower_faces_from_the_field_in_its_middle_eV": [0.56, 0.25], "k_mesh": [4, 4, 1], "largest_force_eV_per_angstrom": 0.104, "relaxation_settled": true, "thickest_mixed_layer_angstrom": 3.6, "contact_atoms": 70, "contact_atoms_over_3.6_angstrom_from_the_semiconductors": 25, "structure_from_the_learned_potential": {"lattice_angstrom": [[8.349, 0.0, 0.0], [0.0, 8.349, 0.0], [1.445, -2.205, 37.628]], "species": ["Rh", "Rh", "Rh", "Rh", "Rh", "Rh", "Rh", "Rh", "Rh", "Rh", "P", "P", "P", "P", "Rh", "Rh", "Rh", "Rh", "Rh", "Rh", "Rh", "Rh", "P", "P", "Rh", "In", "Rh", "In", "In", "Rh", "In", "P", "P", "P", "In", "In", "In", "In", "P", "P", "P", "P", "In", "In", "In", "In", "P", "P", "P", "P", "In", "In", "In", "In", "P", "P", "P", "P", "In", "In", "In", "In", "P", "P", "P", "P", "In", "In", "In", "In", "P", "P", "P", "P", "In", "In", "In", "In", "P", "P", "P", "P", "In", "In", "Rh", "In", "In", "P", "Rh", "Rh", "Rh", "Rh", "Rh", "Rh", "Rh", "Rh", "P", "P", "P", "P", "P", "Rh", "Rh", "Rh", "Rh", "Rh", "Rh", "Rh", "Rh", "Rh", "Rh", "Rh", "Rh", "Rh", "Rh", "Rh", "Rh", "Rh", "Rh", "Rh", "Rh", "Rh", "Rh", "Rh", "Rh", "Rh", "Rh", "Rh", "Rh", "Rh", "Rh", "Rh", "Rh", "Rh", "Rh", "Rh", "Rh", "Rh", "Rh", "Rh", "Rh"], "cartesian_positions_angstrom": [[3.916, 8.007, -15.024], [8.109, 3.826, -14.963], [0.573, 1.337, -14.928], [2.22, 4.7, -14.878], [4.785, 5.541, -14.869], [7.243, 6.309, -14.869], [6.403, 0.508, -14.848], [3.034, 2.136, -14.854], [5.625, 2.969, -14.835], [1.422, 7.138, -14.847], [3.907, 3.877, -13.517], [8.044, 7.989, -13.392], [3.783, 8.099, -12.824], [7.986, 3.914, -12.754], [1.711, 0.476, -12.653], [5.885, 7.273, -12.6], [7.379, 1.733, -12.49], [4.602, 1.853, -12.457], [1.858, 3.216, -12.45], [3.138, 5.873, -12.433], [5.852, 4.552, -12.423], [0.391, 6.014, -12.376], [4.418, 6.846, -10.81], [3.346, 2.768, -10.773], [8.025, 3.842, -10.408], [0.821, 1.43, -10.316], [3.441, 0.551, -10.29], [7.044, 6.349, -10.27], [6.081, 1.598, -10.156], [4.335, 4.683, -10.094], [1.769, 5.501, -9.941], [6.165, 3.847, -8.909], [1.954, 7.882, -8.8], [6.444, 8.08, -8.512], [3.902, 4.278, -7.459], [4.13, 8.36, -7.406], [0.119, 4.133, -7.592], [0.112, 8.338, -7.083], [4.157, 6.283, -5.886], [4.14, 2.154, -5.986], [0.02, 6.11, -5.883], [0.029, 2.189, -5.892], [6.262, 2.087, -4.428], [6.262, 6.262, -4.428], [2.087, 2.087, -4.428], [2.087, 6.262, -4.428], [6.262, 4.174, -2.952], [6.262, 0.0, -2.952], [2.087, 4.174, -2.952], [2.087, 0.0, -2.952], [0.0, 8.349, -1.476], [0.0, 4.174, -1.476], [4.174, 8.349, -1.476], [4.174, 4.174, -1.476], [0.0, 2.087, 0.0], [0.0, 6.262, 0.0], [4.174, 2.087, 0.0], [4.174, 6.262, 0.0], [2.087, 6.262, 1.476], [2.087, 2.087, 1.476], [6.262, 6.262, 1.476], [6.262, 2.087, 1.476], [2.087, 0.0, 2.952], [2.087, 4.174, 2.952], [6.262, 0.0, 2.952], [6.262, 4.174, 2.952], [4.174, 4.174, 4.428], [4.174, 8.349, 4.428], [0.0, 4.174, 4.428], [0.0, 0.0, 4.428], [4.298, 6.269, 5.94], [4.191, 2.083, 5.907], [-0.024, 6.264, 5.91], [-0.105, 2.083, 5.879], [6.217, 2.086, 7.482], [6.34, 6.336, 7.573], [2.028, 2.101, 7.231], [2.134, 6.213, 7.261], [1.856, 4.126, 8.747], [2.01, 8.317, 8.773], [6.448, 0.113, 9.089], [6.41, 4.203, 9.035], [4.117, 0.123, 10.178], [3.872, 3.588, 10.261], [0.119, 4.12, 10.245], [0.123, 1.448, 10.347], [1.33, 6.644, 10.736], [6.38, 4.577, 11.342], [6.244, 0.479, 11.836], [4.43, 6.581, 12.166], [2.132, 4.474, 12.252], [3.364, 1.719, 12.283], [7.676, 6.076, 12.369], [7.415, 2.969, 12.625], [0.783, 0.333, 12.685], [4.782, 4.017, 12.858], [2.915, 7.956, 12.953], [1.285, 2.567, 13.097], [5.416, 1.889, 13.44], [6.212, 7.341, 13.53], [1.152, 5.773, 13.774], [4.474, 8.343, 14.676], [7.071, 0.853, 14.705], [0.34, 4.053, 14.936], [2.941, 4.933, 14.963], [2.027, 7.476, 14.986], [5.36, 5.784, 14.983], [3.706, 2.497, 15.028], [7.846, 6.672, 15.048], [1.23, 1.624, 15.145], [6.209, 3.343, 15.132], [6.168, 7.499, 16.942], [3.698, 6.633, 16.905], [1.201, 5.771, 16.968], [7.036, 4.996, 16.976], [5.37, 1.6, 16.921], [2.888, 0.786, 16.955], [0.33, 8.29, 16.973], [4.53, 4.117, 16.988], [2.024, 3.301, 16.967], [7.854, 2.439, 16.968], [4.519, 8.305, 18.867], [2.031, 7.457, 18.857], [7.867, 6.642, 18.887], [5.364, 5.808, 18.87], [3.701, 2.458, 18.894], [1.193, 1.62, 18.874], [7.014, 0.786, 18.876], [2.86, 4.963, 18.884], [0.348, 4.13, 18.88], [6.21, 3.287, 18.876], [2.881, 0.791, 20.795], [0.366, 8.29, 20.802], [6.196, 7.503, 20.816], [3.675, 6.622, 20.794], [2.018, 3.316, 20.804], [7.864, 2.443, 20.806], [5.37, 1.624, 20.835], [1.183, 5.796, 20.811], [7.061, 4.973, 20.794], [4.539, 4.112, 20.798]]}, "structure_relaxed_in_r2scan": {"lattice_angstrom": [[8.349, 0.0, 0.0], [0.0, 8.349, 0.0], [1.392, -2.208, 37.699]], "species": ["Rh", "Rh", "Rh", "Rh", "Rh", "Rh", "Rh", "Rh", "Rh", "Rh", "P", "P", "P", "P", "Rh", "Rh", "Rh", "Rh", "Rh", "Rh", "Rh", "Rh", "P", "P", "Rh", "In", "Rh", "In", "In", "Rh", "In", "P", "P", "P", "In", "In", "In", "In", "P", "P", "P", "P", "In", "In", "In", "In", "P", "P", "P", "P", "In", "In", "In", "In", "P", "P", "P", "P", "In", "In", "In", "In", "P", "P", "P", "P", "In", "In", "In", "In", "P", "P", "P", "P", "In", "In", "In", "In", "P", "P", "P", "P", "In", "In", "Rh", "In", "In", "P", "Rh", "Rh", "Rh", "Rh", "Rh", "Rh", "Rh", "Rh", "P", "P", "P", "P", "P", "Rh", "Rh", "Rh", "Rh", "Rh", "Rh", "Rh", "Rh", "Rh", "Rh", "Rh", "Rh", "Rh", "Rh", "Rh", "Rh", "Rh", "Rh", "Rh", "Rh", "Rh", "Rh", "Rh", "Rh", "Rh", "Rh", "Rh", "Rh", "Rh", "Rh", "Rh", "Rh", "Rh", "Rh", "Rh", "Rh", "Rh", "Rh", "Rh", "Rh"], "cartesian_positions_angstrom": [[3.96, 7.998, -15.096], [8.137, 3.82, -14.956], [0.599, 1.331, -14.936], [2.252, 4.687, -14.872], [4.818, 5.528, -14.88], [7.285, 6.308, -14.862], [6.437, 0.503, -14.887], [3.073, 2.119, -14.859], [5.654, 2.957, -14.836], [1.471, 7.144, -14.82], [3.933, 3.862, -13.531], [8.06, 7.996, -13.399], [3.74, 8.092, -12.947], [8.002, 3.917, -12.761], [1.716, 0.511, -12.631], [5.857, 7.318, -12.605], [7.362, 1.746, -12.531], [4.528, 1.845, -12.438], [1.865, 3.238, -12.406], [3.196, 5.866, -12.444], [5.884, 4.594, -12.45], [0.43, 6.006, -12.402], [4.39, 6.9, -10.789], [3.348, 2.78, -10.692], [7.992, 3.866, -10.39], [0.831, 1.482, -10.318], [3.467, 0.566, -10.2], [7.002, 6.328, -10.322], [6.099, 1.489, -10.201], [4.352, 4.724, -10.106], [1.762, 5.514, -9.985], [6.118, 3.72, -8.951], [1.869, 7.911, -8.829], [6.488, 8.02, -8.499], [3.998, 4.332, -7.456], [4.138, 8.4, -7.469], [0.032, 4.128, -7.63], [0.126, 8.327, -7.025], [4.152, 6.344, -5.899], [4.144, 2.17, -5.992], [0.014, 6.079, -5.881], [0.021, 2.201, -5.893], [6.262, 2.087, -4.428], [6.262, 6.262, -4.428], [2.087, 2.087, -4.428], [2.087, 6.262, -4.428], [6.262, 4.174, -2.952], [6.262, 0.0, -2.952], [2.087, 4.174, -2.952], [2.087, 0.0, -2.952], [0.0, 8.349, -1.476], [0.0, 4.174, -1.476], [4.174, 8.349, -1.476], [4.174, 4.174, -1.476], [0.0, 2.087, 0.0], [0.0, 6.262, 0.0], [4.174, 2.087, 0.0], [4.174, 6.262, 0.0], [2.087, 6.262, 1.476], [2.087, 2.087, 1.476], [6.262, 6.262, 1.476], [6.262, 2.087, 1.476], [2.087, 0.0, 2.952], [2.087, 4.174, 2.952], [6.262, 0.0, 2.952], [6.262, 4.174, 2.952], [4.174, 4.174, 4.428], [4.174, 8.349, 4.428], [0.0, 4.174, 4.428], [0.0, 0.0, 4.428], [4.258, 6.268, 5.933], [4.177, 2.082, 5.883], [-0.038, 6.261, 5.893], [-0.052, 2.081, 5.862], [6.238, 2.073, 7.389], [6.321, 6.26, 7.54], [2.053, 2.22, 7.261], [2.096, 6.216, 7.273], [1.882, 4.177, 8.878], [2.007, 8.395, 8.75], [6.469, 0.074, 9.002], [6.341, 4.101, 8.91], [4.178, 0.184, 10.125], [4.086, 3.905, 10.268], [-0.102, 4.182, 10.247], [0.055, 1.495, 10.339], [1.564, 6.702, 10.692], [6.725, 4.55, 11.825], [6.259, 0.449, 11.883], [4.254, 6.624, 12.168], [2.175, 4.566, 12.253], [3.489, 1.784, 12.219], [7.887, 6.331, 12.326], [7.602, 2.806, 12.843], [0.825, 0.469, 12.719], [4.872, 4.083, 12.912], [2.914, 8.084, 13.013], [1.566, 2.621, 13.213], [5.418, 1.856, 13.501], [6.168, 7.256, 13.529], [1.155, 5.743, 13.827], [4.476, 8.299, 14.741], [7.03, 0.792, 14.829], [0.318, 4.062, 15.036], [2.899, 4.948, 15.054], [1.98, 7.49, 14.996], [5.321, 5.758, 15.038], [3.652, 2.489, 14.966], [7.804, 6.63, 15.046], [1.167, 1.622, 15.183], [6.19, 3.31, 15.151], [6.153, 7.48, 16.986], [3.67, 6.62, 16.966], [1.168, 5.777, 17.001], [7.008, 4.969, 17.022], [5.336, 1.586, 16.963], [2.858, 0.779, 16.977], [0.301, 8.272, 17.003], [4.507, 4.098, 17.028], [2.021, 3.291, 17.014], [7.836, 2.418, 17.028], [4.494, 8.303, 18.905], [2.005, 7.448, 18.912], [7.85, 6.63, 18.924], [5.34, 5.796, 18.924], [3.678, 2.438, 18.94], [1.17, 1.602, 18.922], [6.997, 0.774, 18.928], [2.836, 4.949, 18.92], [0.331, 4.113, 18.924], [6.177, 3.266, 18.916], [2.852, 0.778, 20.848], [0.338, 8.286, 20.856], [6.185, 7.485, 20.837], [3.645, 6.623, 20.844], [2.012, 3.3, 20.862], [7.848, 2.445, 20.848], [5.348, 1.617, 20.9], [1.163, 5.782, 20.867], [7.04, 4.939, 20.832], [4.499, 4.106, 20.837]]}}, {"contact_face": "(100)", "contact_strains_percent": [3.6, 3.6], "area_angstrom2": 69.7, "formula": "In32P38Rh62", "electron_barrier_eV": 0.58, "hole_barrier_eV": 0.76, "interface_energy_J_per_m2": -0.87, "rough_electron_barriers_at_the_semiconductors_upper_and_lower_faces_from_the_field_in_its_middle_eV": [0.53, 0.63], "k_mesh": [4, 4, 1], "largest_force_eV_per_angstrom": 0.075, "relaxation_settled": true, "thickest_mixed_layer_angstrom": 2.0, "contact_atoms": 62, "contact_atoms_over_3.6_angstrom_from_the_semiconductors": 24, "structure_from_the_learned_potential": {"lattice_angstrom": [[8.349, 0.0, 0.0], [0.0, 8.349, 0.0], [2.232, 3.37, 37.157]], "species": ["Rh", "Rh", "Rh", "Rh", "Rh", "Rh", "Rh", "Rh", "Rh", "P", "P", "Rh", "Rh", "Rh", "Rh", "P", "P", "Rh", "Rh", "Rh", "Rh", "P", "In", "In", "In", "In", "P", "P", "P", "P", "In", "In", "In", "In", "P", "P", "P", "P", "In", "In", "In", "In", "P", "P", "P", "P", "In", "In", "In", "In", "P", "P", "P", "P", "In", "In", "In", "In", "P", "P", "P", "P", "In", "In", "In", "In", "P", "P", "P", "P", "In", "In", "In", "In", "P", "P", "P", "P", "In", "In", "In", "In", "Rh", "Rh", "P", "Rh", "Rh", "Rh", "Rh", "Rh", "P", "P", "Rh", "Rh", "P", "P", "Rh", "Rh", "Rh", "Rh", "Rh", "Rh", "Rh", "Rh", "Rh", "Rh", "Rh", "Rh", "Rh", "Rh", "Rh", "Rh", "Rh", "Rh", "Rh", "Rh", "Rh", "Rh", "Rh", "Rh", "Rh", "Rh", "Rh", "Rh", "Rh", "Rh", "Rh", "Rh", "Rh", "Rh", "Rh", "Rh"], "cartesian_positions_angstrom": [[4.203, 2.772, -15.043], [4.204, 5.521, -15.025], [4.202, 8.325, -14.895], [6.991, 2.747, -14.895], [1.436, 8.322, -14.866], [6.99, 5.557, -14.887], [1.409, 2.744, -14.884], [1.407, 5.554, -14.873], [6.961, 8.321, -14.859], [0.02, 4.15, -13.618], [0.033, 8.332, -13.086], [5.697, 6.957, -12.81], [5.7, 1.343, -12.811], [2.674, 6.958, -12.796], [2.671, 1.34, -12.798], [4.183, 2.986, -12.834], [4.183, 5.314, -12.806], [6.14, 4.148, -12.467], [2.232, 4.146, -12.449], [0.007, 6.196, -12.41], [8.354, 2.119, -12.411], [4.193, 8.328, -11.742], [6.659, 2.063, -10.355], [6.666, 6.268, -10.354], [1.685, 6.27, -10.348], [1.694, 2.066, -10.352], [6.273, 4.167, -8.901], [2.078, 4.168, -8.898], [6.309, 8.341, -8.843], [2.042, 8.344, -8.841], [4.175, 4.174, -7.419], [4.175, 8.348, -7.431], [-0.0, 4.172, -7.376], [0.0, 8.347, -7.317], [4.176, 6.262, -5.925], [4.176, 2.084, -5.925], [0.001, 6.244, -5.882], [0.001, 2.1, -5.882], [6.262, 2.087, -4.428], [6.262, 6.262, -4.428], [2.087, 2.087, -4.428], [2.087, 6.262, -4.428], [6.262, 4.174, -2.952], [6.262, 0.0, -2.952], [2.087, 4.174, -2.952], [2.087, 0.0, -2.952], [0.0, 8.349, -1.476], [0.0, 4.174, -1.476], [4.174, 8.349, -1.476], [4.174, 4.174, -1.476], [0.0, 2.087, 0.0], [0.0, 6.262, 0.0], [4.174, 2.087, 0.0], [4.174, 6.262, 0.0], [2.087, 6.262, 1.476], [2.087, 2.087, 1.476], [6.262, 6.262, 1.476], [6.262, 2.087, 1.476], [2.087, 0.0, 2.952], [2.087, 4.174, 2.952], [6.262, 0.0, 2.952], [6.262, 4.174, 2.952], [4.174, 4.174, 4.428], [4.174, 8.349, 4.428], [0.0, 4.174, 4.428], [0.0, 0.0, 4.428], [4.233, 6.259, 5.933], [4.226, 2.085, 5.895], [-0.054, 6.258, 5.919], [-0.056, 2.092, 5.876], [6.269, 2.072, 7.466], [6.272, 6.275, 7.542], [2.076, 2.169, 7.234], [2.084, 6.187, 7.299], [1.988, 8.374, 8.575], [6.339, 4.138, 8.938], [2.142, 4.152, 8.839], [6.268, 0.032, 9.083], [3.864, 0.301, 10.205], [0.126, 3.78, 10.39], [4.225, 3.922, 10.398], [0.244, 0.244, 10.407], [6.135, 0.147, 11.695], [4.074, 6.54, 11.972], [6.427, 6.139, 12.182], [4.157, 2.001, 12.274], [2.181, 0.081, 12.37], [2.327, 4.114, 12.405], [0.12, 1.99, 12.394], [8.003, 4.649, 12.849], [6.327, 2.323, 12.914], [1.879, 6.221, 12.965], [5.228, 4.363, 12.969], [8.19, 7.351, 12.954], [2.201, 2.061, 13.556], [4.971, 7.598, 13.75], [6.518, 0.683, 14.556], [6.428, 6.14, 14.723], [3.555, 6.057, 14.742], [3.609, 0.612, 14.813], [3.652, 3.342, 14.906], [0.878, 0.57, 14.902], [0.865, 3.337, 14.935], [6.492, 3.349, 15.006], [0.88, 6.097, 15.03], [7.776, 7.518, 16.738], [7.795, 4.77, 16.802], [7.837, 1.904, 16.727], [5.063, 7.504, 16.72], [5.061, 4.784, 16.736], [5.037, 1.944, 16.699], [2.268, 7.53, 16.727], [2.282, 4.7, 16.754], [2.254, 1.963, 16.78], [6.42, 6.157, 18.602], [6.413, 3.319, 18.523], [6.415, 0.551, 18.55], [3.654, 6.135, 18.554], [3.666, 3.326, 18.588], [3.665, 0.562, 18.556], [0.889, 6.136, 18.569], [0.88, 3.341, 18.599], [0.885, 0.547, 18.58], [5.052, 4.689, 20.406], [5.059, 1.988, 20.416], [4.991, 7.526, 20.423], [2.269, 4.756, 20.425], [2.261, 1.941, 20.438], [2.27, 7.521, 20.4], [7.816, 4.685, 20.388], [7.807, 1.991, 20.388], [7.872, 7.525, 20.412]]}, "structure_relaxed_in_r2scan": {"lattice_angstrom": [[8.349, 0.0, 0.0], [0.0, 8.349, 0.0], [2.242, 3.368, 37.203]], "species": ["Rh", "Rh", "Rh", "Rh", "Rh", "Rh", "Rh", "Rh", "Rh", "P", "P", "Rh", "Rh", "Rh", "Rh", "P", "P", "Rh", "Rh", "Rh", "Rh", "P", "In", "In", "In", "In", "P", "P", "P", "P", "In", "In", "In", "In", "P", "P", "P", "P", "In", "In", "In", "In", "P", "P", "P", "P", "In", "In", "In", "In", "P", "P", "P", "P", "In", "In", "In", "In", "P", "P", "P", "P", "In", "In", "In", "In", "P", "P", "P", "P", "In", "In", "In", "In", "P", "P", "P", "P", "In", "In", "In", "In", "Rh", "Rh", "P", "Rh", "Rh", "Rh", "Rh", "Rh", "P", "P", "Rh", "Rh", "P", "P", "Rh", "Rh", "Rh", "Rh", "Rh", "Rh", "Rh", "Rh", "Rh", "Rh", "Rh", "Rh", "Rh", "Rh", "Rh", "Rh", "Rh", "Rh", "Rh", "Rh", "Rh", "Rh", "Rh", "Rh", "Rh", "Rh", "Rh", "Rh", "Rh", "Rh", "Rh", "Rh", "Rh", "Rh", "Rh", "Rh"], "cartesian_positions_angstrom": [[4.195, 2.78, -15.042], [4.194, 5.514, -15.04], [4.193, 8.33, -14.89], [6.978, 2.762, -14.882], [1.407, 8.325, -14.896], [6.981, 5.55, -14.893], [1.4, 2.747, -14.882], [1.405, 5.548, -14.882], [6.983, 8.327, -14.891], [0.018, 4.151, -13.642], [0.023, 8.329, -13.107], [5.694, 6.97, -12.848], [5.703, 1.332, -12.851], [2.675, 6.969, -12.836], [2.666, 1.33, -12.84], [4.182, 2.957, -12.842], [4.185, 5.337, -12.842], [6.095, 4.146, -12.45], [2.273, 4.147, -12.442], [0.006, 6.189, -12.417], [8.359, 2.121, -12.416], [4.19, 8.332, -11.742], [6.637, 2.074, -10.374], [6.629, 6.254, -10.377], [1.727, 6.257, -10.372], [1.724, 2.073, -10.368], [6.274, 4.166, -8.877], [2.08, 4.168, -8.875], [6.312, 8.34, -8.864], [2.043, 8.34, -8.859], [4.177, 4.17, -7.396], [4.178, 8.345, -7.433], [0.001, 4.171, -7.366], [0.001, 8.344, -7.327], [4.175, 6.266, -5.921], [4.175, 2.076, -5.922], [0.0, 6.248, -5.883], [0.0, 2.093, -5.884], [6.262, 2.087, -4.428], [6.262, 6.262, -4.428], [2.087, 2.087, -4.428], [2.087, 6.262, -4.428], [6.262, 4.174, -2.952], [6.262, 0.0, -2.952], [2.087, 4.174, -2.952], [2.087, 0.0, -2.952], [0.0, 8.349, -1.476], [0.0, 4.174, -1.476], [4.174, 8.349, -1.476], [4.174, 4.174, -1.476], [0.0, 2.087, 0.0], [0.0, 6.262, 0.0], [4.174, 2.087, 0.0], [4.174, 6.262, 0.0], [2.087, 6.262, 1.476], [2.087, 2.087, 1.476], [6.262, 6.262, 1.476], [6.262, 2.087, 1.476], [2.087, 0.0, 2.952], [2.087, 4.174, 2.952], [6.262, 0.0, 2.952], [6.262, 4.174, 2.952], [4.174, 4.174, 4.428], [4.174, 8.349, 4.428], [0.0, 4.174, 4.428], [0.0, 0.0, 4.428], [4.238, 6.261, 5.929], [4.227, 2.084, 5.897], [-0.06, 6.26, 5.915], [-0.06, 2.091, 5.879], [6.268, 2.076, 7.466], [6.272, 6.267, 7.543], [2.075, 2.169, 7.234], [2.083, 6.19, 7.278], [1.985, 8.37, 8.588], [6.341, 4.131, 8.959], [2.151, 4.163, 8.815], [6.272, 0.034, 9.071], [3.87, 0.274, 10.207], [0.157, 3.791, 10.395], [4.211, 3.964, 10.412], [0.244, 0.224, 10.416], [6.114, 0.124, 11.701], [4.049, 6.518, 11.957], [6.424, 6.14, 12.22], [4.17, 2.004, 12.281], [2.207, 0.096, 12.368], [2.301, 4.103, 12.411], [0.131, 1.984, 12.388], [7.982, 4.645, 12.853], [6.348, 2.337, 12.922], [1.887, 6.219, 12.974], [5.235, 4.371, 12.983], [8.208, 7.337, 12.935], [2.206, 2.055, 13.562], [4.946, 7.632, 13.721], [6.512, 0.671, 14.562], [6.419, 6.156, 14.729], [3.565, 6.088, 14.77], [3.612, 0.623, 14.852], [3.666, 3.336, 14.903], [0.885, 0.564, 14.901], [0.874, 3.343, 14.919], [6.491, 3.322, 15.0], [0.898, 6.096, 15.022], [7.776, 7.528, 16.725], [7.8, 4.765, 16.766], [7.83, 1.899, 16.746], [5.06, 7.523, 16.717], [5.053, 4.782, 16.728], [5.044, 1.958, 16.733], [2.26, 7.516, 16.741], [2.281, 4.719, 16.76], [2.252, 1.969, 16.776], [6.424, 6.145, 18.591], [6.438, 3.335, 18.546], [6.421, 0.561, 18.575], [3.65, 6.139, 18.582], [3.655, 3.338, 18.597], [3.652, 0.554, 18.573], [0.881, 6.121, 18.598], [0.867, 3.347, 18.612], [0.89, 0.552, 18.596], [5.046, 4.706, 20.44], [5.051, 1.983, 20.45], [5.02, 7.522, 20.422], [2.275, 4.756, 20.453], [2.262, 1.94, 20.456], [2.264, 7.519, 20.439], [7.828, 4.709, 20.431], [7.815, 1.98, 20.431], [7.858, 7.52, 20.419]]}}], "notes_on_the_results": {"notes": ["in cells 1 and 2 the two interfaces together are rich in the semiconductor's anions, as the search could choose among a face's endings and add atoms; a real contact with fewer to draw on could have another barrier", "the chemical potentials given are in the middle of the range that the two crystals allow; the search could add or remove atoms at those, as if from a reservoir, and the interface energy includes what that gained; had the two crystals been their only source, with pure elements left over, the same cells would give about −0.6 J/m², or less if those elements reacted in turn", "in all of its cells the two crystals have mixed, so the interface isn't abrupt: the barrier there is that of the mixed layer found, and not of the contact's own crystal and face, and the interface energy includes the heat of that reaction, as far as this thin cell and short search let it go"]}, "run_times": ["structure search with the learned potential PET-MAD, 4 runs (132 to 174 atoms): 512 to 1,416 s each on 16 vCPUs (AMD EPYC, Intel Xeon).", "r²SCAN relaxation in our DFT code, 2 runs (132 to 141 atoms): 179 to 265 s each on 16 vCPUs (AMD EPYC, Intel Xeon).", "r²SCAN single point in our DFT code (141 atoms): 1,735 s on 16 vCPUs (AMD EPYC).", "r²SCAN single point in our DFT code (132 atoms): 250 s on 16 vCPUs (Intel Xeon)."]}